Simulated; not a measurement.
{"formula": "CuCd2GaTe4", "space_group": "I-42m", "property": "lattice thermal conductivity", "of": {"temperature_K": 600}, "method": {"name": "the phonons' Boltzmann equation with three-phonon, four-phonon and isotope scattering, and wave-like tunnelling between branches, on forces from r²SCAN+rVV10", "program": "The DFT code, phono3py 4.13 and FourPhonon 1.3, with our own scripts for the force constants", "known_error": "In our tests near 300 K, some in PBEsol, crystals that were too anharmonic for this method or had imaginary modes came out at 0.3 to 4 times the measured value."}, "notes": ["The crystal is taken as perfectly ordered, and any mixing of its elements on one kind of site, as in a solid solution, would usually lower the conductivity, and greatly if their masses differ widely.", "Wavevectors q are in the reciprocal axes of the conventional cell.", "The values leave out spin–orbit coupling.", "The remaining notes are on the crystal's structure and ground state.", "r²SCAN+rVV10 puts Cu's and Ag's filled d levels too high, so such a compound's gap is typically 0.6 to 1.1 eV too narrow, and can close.", "With spin–orbit coupling a gap in r²SCAN+rVV10 is usually too narrow, so it needn't be nearer the real one than the gap without."], "caution": "Some of these results are doubtful; see the notes after them.", "values": {"conductivity_W_per_m_K": null}, "structure": {"cell": {"a": 6.217, "c": 12.656}, "sites": [["Cu", "2a", 0, 0, 0], ["Cd", "4d", 0, 0.5, 0.25], ["Ga", "2b", 0, 0, 0.5], ["Te", "8i", 0.246, 0.246, 0.1125]], "relaxed_in": "r²SCAN+rVV10", "starting_structure": "a calculated one from the Materials Project"}, "ground_state": {"method": "r²SCAN+rVV10", "program": "dft", "energy_above_hull_meV_per_atom": 24, "magnetic_order": "none"}, "notes_on_the_results": {"notes": ["The conductivity isn't settled, since in displacements as large as thermal motion's at 600 K the cubic forces are 31.5% of the harmonic ones, and we trust force constants of the lattice at rest only up to 30%. Its phonons' widths are on average 4.8% of their frequencies. The fitted force constants give no imaginary phonon.", "The solution itself came to 1.87 W/(m K), as a mean over directions. That and the figures below may be far off, and count as no values. In our tests, crystals that were too anharmonic mostly came out at 0.4 to 0.9 times their measured conductivities, but CuI at 4 times. The force constants were fitted to the forces in 140 randomly displaced supercells, with Born charges found by perturbation theory with r²SCAN.", "By direction, the solution came to 1.98 W/(m K) in the plane of a and b, and 1.67 along c.", "The heat capacity is 1.34 MJ/(m³ K). In displacements as large as classical thermal motion's, the cubic forces are 32% of the harmonic ones. The strongest bonds set that figure, which says little of a loosely held atom. Over all the modes, most of which carry little heat, the phonons' widths are on average 4.8% of their frequencies, and would be 2.7% without four-phonon scattering. Four-phonon collisions make 30% of the scattering of those that carry the heat.", "Half of the heat is carried by phonons below 26 cm⁻¹, and nine tenths below 75, in a spectrum that reaches 206. Half is carried by free paths of over 42 nm, in modes that hold 0.89% of the heat capacity. Half is carried by phonons that are faster than 1.7 km/s, and half by those that live longer than 24 ps. These medians follow whichever modes still carry the heat, so more scattering can raise them.", "By frequency, in steps of 10 cm⁻¹ from zero, the shares of the heat are 9, 25, 22, 18, 5, 6, 3, 3, 2 and 1%, with 5% above 100. By branch, counted from the lowest at each wavevector, the first 6 carry 28, 27, 21, 2, 2 and 3%, and the other 18 together 18%.", "These are the 8 modes with the largest shares of the heat on this mesh of 1,210 wavevectors, each with its number of equivalent wavevectors, its frequency, speed and lifetime, and their joint share: branch 3 at q = (1/11, 0, 0), ×4, 16 cm⁻¹, 3.3 km/s, 68 ps, 4.1%; branch 3 at q = (1/11, 0, 1/5), ×8, 26 cm⁻¹, 3.4 km/s, 34 ps, 4.1%; branch 2 at q = (1/11, 0, 0), ×4, 10 cm⁻¹, 2.0 km/s, 140 ps, 3.2%; branch 3 at q = (0, 0, 1/5), ×2, 18 cm⁻¹, 3.4 km/s, 87 ps, 3.2%; branch 1 at q = (1/11, 0, 0), ×4, 9 cm⁻¹, 1.9 km/s, 140 ps, 2.7%; branch 3 at q = (1/11, 1/11, 1/5), ×8, 33 cm⁻¹, 3.5 km/s, 21 ps, 2.3%; branch 3 at q = (1/11, 1/11, 0), ×4, 24 cm⁻¹, 3.4 km/s, 39 ps, 2.2%; branch 2 at q = (1/11, 0, 1/5), ×8, 15 cm⁻¹, 2.0 km/s, 52 ps, 2.1%. The modes nearest Γ also stand for the longer waves that the mesh misses, so their shares, and those of the lowest frequencies, depend on the mesh. The four-phonon rates are sampled at random, so the lifetime and share of a mode that is scattered mostly that way can be far off.", "It would be 47% higher without four-phonon scattering, the same with one isotope of each element, and 1% lower by relaxation times, which treat every collision as resisting the flow. Tunnelling between modes gives 7% of it, or 0.13 W/(m K), which is left out of the shares of the heat above. Our own correction for the longest sound waves, which phono3py's mesh samples poorly, gives 12% of the conductivity. In grains of 100 nm, whose walls scatter every phonon, it is 1.26 W/(m K), or 67% as much. Of the heat in those grains, tunnelling aside, half is carried below 33 cm⁻¹ and nine tenths below 89, and the lowest three branches carry 64%. With the bulk crystal's tunnelling, the conductivity within such a grain is 1.35 W/(m K) along a, 1.35 along b and 1.07 along c. Tunnelling isn't calculated again for the mean values without four-phonon scattering, with one isotope of each element and in grains, but is held at 0.13 W/(m K).", "By the fitted force constants, the lowest optical mode at Γ is 42 cm⁻¹, moving the atoms mostly perpendicular to c, with 47% of its kinetic energy on Te, 31% on Cd and 16% on Cu; and the lowest mode of the waves that double the cell, at q = (1/2, 1/2, 0), is 29 cm⁻¹, moving the atoms mostly perpendicular to c, with 55% of its kinetic energy on Cd and 45% on Te. Under 40 cm⁻¹ the fit can be off by tens of cm⁻¹, and can hide a weak instability.", "At 600 K its phonons are strongly damped. Heat then also shifts their frequencies, which is left out, and can change the value by a third or more.", "A separate calculation of its harmonic spectrum, by frozen waves, found no imaginary mode at its own wavevectors."]}, "run_times": {"this_property": ["Drawing of randomly displaced supercells: 1 s on 4 vCPUs (Intel Xeon).", "r²SCAN+rVV10 single point, 111 runs: from 16 s (24 atoms, 12 k-points) to 2.7 min (32 atoms, 12 k-points) on 4 vCPUs, summing to 98 min.", "r²SCAN+rVV10 single point, 32 runs: from 7 s (24 atoms, 12 k-points) to 45 s (40 atoms, 12 k-points) on 16 vCPUs, summing to 7.6 min.", "r²SCAN+rVV10 single point (40 atoms, 16 k-points): 4 s on one H100 GPU.", "r²SCAN DFPT permittivity and Born charges with their ground state (8 atoms, 147 k-points, further k-points of its own for the field's response): 67 s on 16 vCPUs (AMD EPYC).", "phono3py and FourPhonon, phonon Boltzmann transport with three-phonon scattering and randomly sampled four-phonon processes, after a fit of force constants to given forces (8 atoms, 1,210 three-phonon q-points): 3.0 min on 16 vCPUs (AMD EPYC).", "Together these used 9.7 vCPU-hours and 4 s of an H100."]}}